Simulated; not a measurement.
{"step": "CH3CH2CH2* → CH3CHCH2* + H*", "face": "NiSi(111)", "about": "Part of a network of reactions for the thermal atomic layer deposition of NiSi on itself. The slab was cut from the crystal at rev-vdW-DF2's lattice (a = 5.156, b = 3.364, c = 5.600 Å), and is 8.2 Å thick, with its lowest 57% of atoms held and Ni and Si outermost. In rev-vdW-DF2 it had the lowest surface energy, by only 1 to 3%, of 39 endings of 9 low-index faces that aren't polar, each in its smallest cell, at chemical potentials midway between those of the film's equilibria with its two neighbouring solids. In rev-vdW-DF2's tests of this slab with Cl, CO and an adatom, a finer k-mesh than the energies' moved an energy of adsorption by up to 0.01 eV (0.8%), a wider cell (where the site was the same) by 0.009 eV (0.7%), and more held layers by 0.03 eV (2.3%), where the percentages are of those energies' mean size.", "method": "Plane-wave PAW DFT in our DFT code. rev-vdW-DF2 made the structures and vibrations, from starts that learned potentials proposed, and r²SCAN+rVV10, optB88-vdW and RPBE are single points on those structures. optB88-vdW is close kin to rev-vdW-DF2, so their agreement shows little, and RPBE has no dispersion, so it binds large fragments too weakly. A star marks what is adsorbed. Each fragment is alone in its cell on a clean face, where a film that grows is crowded and rough. Energies are electronic, with no zero-point energy unless they say so. The slab is Ni42Si48, with its lowest 51 atoms held, in a cell of 1.16 nm² by 27.5 Å, with a dipole correction. Its k-mesh is 2×2 shifted for structures and 3×3 shifted for energies, which are extrapolated from a Gaussian smearing of 0.2 eV. Each energy had a search for lower electronic states. rev-vdW-DF2's also tested for a magnet, and the other methods have spin only where it found one. Wavenumbers are with the slab held still, so by the reduced mass the stretch of a bond to one of its atoms is too low, by up to about half where that atom is much the lighter. Reactants and products are each at their lowest found, and apart, from runs that aren't among those timed here. Atoms count as bonded within 1.22 times the sum of their covalent radii plus 0.1 Å, and hollows of different stacking aren't told apart.", "search": "The learned potential PET-MAD began 18 scans and 40 guesses with the bonds half made, and refined the lowest, which it also tried at 24 other places. Another learned potential climbed from 32 copies of the lowest tops. DFT tried 3 of the lowest paths, and a lower one may exist. Moves between sites and conformers are taken to be faster than the step. One calculator jumped between all these structures, which is the likely cause of any warning on its trajectory's energy.", "known_errors": ["Against 15 barriers of small molecules on Ru, Rh, Ir and NiAl, derived from measurements (three are those of functionals that match molecular beams, one of them RPBE), the mean absolute error was 0.41 eV (46% of the mean size) in rev-vdW-DF2, 0.50 (55%) in r²SCAN+rVV10, 0.35 (39%) in optB88-vdW and 0.16 (18%) in RPBE. On average rev-vdW-DF2 put the 7 from the gas 0.56 eV (77%) too low, the 5 splittings on the surface 0.29 eV (31%) too low and the 3 recombinations 0.28 eV (22%) too high. In rev-vdW-DF2, 29 differences between them of over 0.2 eV (0.87 on average) were 58% off, and 86% had the right sign. So rev-vdW-DF2 missed our pass mark (0.2 eV and 25%, with differences under 50% off and 85% right in sign). RPBE met it. Trends between faces are barely tested. No measured case had a halogen, a precursor or a large ligand, or was on Mo or a silicide.", "A random 162 steps were searched again on PET-MAD alone, about three times as hard and from another seed. In rev-vdW-DF2 its top was over 0.1 eV lower (about 14% of a typical barrier) in 24, and that much higher in 11. Only 10 of the lower ones were converged saddles that lead to the products, and those were at most 0.5 eV lower.", "As a test of the program alone, VASP made r²SCAN+rVV10 single points on the same structures for 1099 steps of smaller fragments without spin. Its barriers differed from our DFT code's by a mean 0.004 eV (0.6% of their mean size), and by at most 0.03."], "outcome": "The top is a saddle that was converged on DFT's forces, with a negative curvature along its mode. DFT relaxations from its two sides gave the structures before and after it. Those could stop at 0.05 eV/Å, so either may be a shelf and no true minimum.", "top_above_the_reactants_eV": {"rev-vdW-DF2": 1.42, "r²SCAN+rVV10": 1.47, "optB88-vdW": 1.44, "RPBE": 1.61, "range": "0.19 eV, 13% of their mean size (0.05 eV without RPBE)"}, "reaction_energy_eV": {"rev-vdW-DF2": -0.2, "r²SCAN+rVV10": -0.31, "optB88-vdW": -0.19, "RPBE": 0.04, "range": "0.35 eV, 189% of their mean size (0.12 eV without RPBE)", "signs": "differ, but only by RPBE's"}, "rates": {"about": "By transition-state theory, at kT/h over the highest in free energy of the top and the two sides, with no tunnelling, diffusion or count of equivalent paths. Where two fragments meet, a constant is per site, and is to be multiplied by both coverages. The adsorbate's atoms vibrate harmonically on a rigid slab, with imaginary modes and those under 50 cm⁻¹ raised to that, which understates the entropy of what is loosely bound.", "°C": [200, 300, 400], "forward": {"rev-vdW-DF2_zero_point_change_to_the_top_eV": -0.18, "rev-vdW-DF2_prefactor_over_the_top_at_300_°C_per_s": "3.1e+12", "log10_rate_constant_per_s": {"rev-vdW-DF2": [-0.8, 1.6, 3.3], "r²SCAN+rVV10": [-1.3, 1.1, 2.9], "optB88-vdW": [-1.0, 1.4, 3.1], "RPBE": [-2.8, -0.1, 1.8], "range": [2.0, 1.7, 1.5], "range_without_RPBE": [0.5, 0.5, 0.4]}}, "backward": {"rev-vdW-DF2_zero_point_change_to_the_top_eV": -0.07, "rev-vdW-DF2_prefactor_over_the_top_at_300_°C_per_s": "4.7e+13", "log10_rate_constant_per_s": {"rev-vdW-DF2": [-2.9, 0.1, 2.2], "r²SCAN+rVV10": [-4.7, -1.4, 0.9], "optB88-vdW": [-3.0, 0.0, 2.1], "RPBE": [-2.3, 0.5, 2.5], "range": [2.4, 1.9, 1.6], "range_without_RPBE": [1.8, 1.5, 1.3]}}}, "in_rev-vdW-DF2": {"apart": {"CH3CH2CH2*": "C to 1 Si", "CH3CHCH2*": "C to 1 Si (×2)", "H*": "H to 1 Si"}, "along_the_path": {"before": {"eV_against_the_top_on_the_structures_mesh": -1.37, "parting_C4–H6_Å": 1.1, "bonded": "C to 1 Si"}, "top": {"eV_against_the_top_on_the_structures_mesh": 0.0, "parting_C4–H6_Å": 1.98, "bonded": "C to 1 Si; H to 1 Si"}, "after": {"eV_against_the_top_on_the_structures_mesh": -0.12, "parting_C4–H6_Å": 2.76, "bonded": "C to 1 Si; H to 1 Si"}}, "at_the_top": {"bonds_to_the_slab_Å": {"C1–Si(s)": [2.07], "H6–Si(s)": [1.55]}, "own_bonds_Å": {"C1–C4": 1.42, "C4–C7": 1.48}, "bader_charge_e": -0.77, "bader_charges_e": {"C1": -0.45, "C4": -0.02, "C7": 0.02}, "work_function_eV": {"clean": 4.92, "with_it": 4.19}, "largest_move_of_a_slab_atom_Å": 0.3, "wavenumbers_cm-1": "364i 45 100 129 172 204 376 411 419 652 707 809 910 954 972 988 1138 1195 1330 1363 1405 1418 1438 1727 2825 2928 2942 3020 3031 3079", "structure_Å": "C1 0.00 0.00 2.00; H2 0.99 0.22 2.44; H3 -0.63 0.90 1.92; C4 -0.64 -1.13 2.57; H5 -1.72 -1.12 2.70; H6 -1.21 -2.45 1.22; C7 0.17 -2.21 3.21; H8 -0.44 -3.05 3.55; H9 0.75 -1.81 4.06; H10 0.92 -2.59 2.48; Si(s) 0.64 -0.10 0.04; Si(s) -0.81 -2.94 -0.20"}}, "run_times": ["a search for a fragment's poses with the learned potential PET-MAD (100 atoms): 505 s on 16 vCPUs (AMD EPYC).", "a search for a step's saddles with the learned potential PET-MAD (100 atoms): 952 s on 16 vCPUs (AMD EPYC).", "rev-vdW-DF2 search for a saddle and its ends in our DFT code, with the learned potential PET-MAD choosing the steps (100 atoms): 968 s on 16 vCPUs (AMD EPYC).", "rev-vdW-DF2 relaxation of a slab in our DFT code (90 atoms): 40 s on 16 vCPUs (AMD EPYC).", "rev-vdW-DF2 single point on a slab in our DFT code, with a search for lower electronic states, 3 runs (90 to 100 atoms): 25 to 485 s each on 16 vCPUs (AMD EPYC).", "r²SCAN+rVV10 single point on a slab in our DFT code, with a search for lower electronic states, 2 runs (90 to 100 atoms): 171 to 272 s each on 16 vCPUs (AMD EPYC).", "optB88-vdW single point on a slab in our DFT code, with a search for lower electronic states, 2 runs (90 to 100 atoms): 38 to 90 s each on 16 vCPUs (AMD EPYC).", "RPBE single point on a slab in our DFT code, with a search for lower electronic states, 2 runs (90 to 100 atoms): 40 to 75 s each on 16 vCPUs (AMD EPYC).", "searches for saddles and their ends with a learned potential, and not DFT (100 atoms): 15 s on one shared H100.", "rev-vdW-DF2 force constants of an adsorbate by finite differences in our DFT code, 2 runs (100 atoms): 607 to 663 s each on 16 vCPUs (AMD EPYC)."]}